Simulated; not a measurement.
{"formula": "CaMg3Ni2", "space_group": "P6/mmm", "property": "optical response and colour of a metal", "method": {"name": "r²SCAN", "program": "dft", "known_error": "In our tests on 21 metals, its reflectance near 633 nm missed the measured one by 4 percentage points in the median, but by 19 to 28 in copper, TiN and AuAl₂, and in an earlier test by 38 in VN."}, "notes": ["The spectrum is that of independent particles, without local fields or spin–orbit coupling. The free electrons' damping isn't calculated, but taken as 0.1 eV. The transitions between bands are smeared by 0.1 eV, and their lifetimes, which would smooth peaks and dips, are left out.", "A reflectance is a flat surface's at normal incidence, and the colour is that of its mirror reflection in daylight. They and ε are means over polarisations. The film is free-standing and has that mean ε, and the sunlight is AM1.5G. The sphere is far smaller than the wavelength, and a value for a range is a mean over photon energy. The dip is the lowest clear local minimum from 390 to 750 nm, and its place is only rough.", "The lowest plasmon is taken as the first energy at which ε₁ rises through zero with an ε₂ under 2, or under 5 if that zero is sharp. The strongest peak of energy loss can lie far higher. Over 8 eV ε₁ often grazes zero, so the plasmon can be many eV wide, and another zero could have counted. Its energy hasn't been tested against measurement."], "structure": {"cell": {"a": 9.652, "c": 4.311}, "sites": [["Ca", "1a", 0, 0, 0], ["Ca", "2d", "1/3", "2/3", 0.5], ["Mg", "3f", 0.5, 0, 0], ["Mg", "6k", 0.2937, 0, 0.5], ["Ni", "6l", 0.1755, 0.351, 0]], "relaxed_in": "r²SCAN", "starting_structure": "a guess, made by putting other elements into another crystal's structure, and relaxing or resizing it with learned potentials"}, "values": {"unscreened_plasma_energy_of_free_electrons_eV": 4.75, "least_unscreened_plasma_energy_over_polarisations_eV": 3.95, "polarisation_of_plasmon_and_onset": "along c", "lowest_plasmon_eV": 10.75, "interband_onset_eV": null, "reflectance_percent": {"450 nm": 66, "550 nm": 61, "633 nm": 58, "650 nm": 58}, "permittivity_at_633_nm": {"ε1": -5.6, "ε2": 15}, "dip_in_reflectance": {"wavelength_nm": 620, "reflectance_percent": 57}, "interband_ε2": {"0.5 eV": 61, "0.75 eV": 34, "1 eV": 19, "1.25 eV": 16, "1.5 eV": 15, "2 eV": 15, "3 eV": 7.0, "5 eV": 2.8}, "plasmonic_quality_−ε1/ε2_at_633_nm": 0.38, "colour_CIELAB": {"L*": 82, "a*": -1, "b*": -5, "C*": 5}, "sunlight_absorbed_by_an_opaque_piece_percent": 31, "daylight_through_a_10_nm_film_percent": 27, "width_of_hyperbolic_range_eV": 0.0, "absorption_of_a_small_sphere_in_water_um2_per_um3": {"400 to 700 nm": 19, "700 to 1350 nm": 6.0}, "mean_interband_ε2_from_800_to_2500_nm": 25}, "ground_state": {"method": "r²SCAN", "program": "dft", "energy_above_hull_meV_per_atom": 104, "magnetic_order": "none"}, "notes_on_the_results": {"notes": ["The free electrons' plasma energy is 4.75 eV (3.9 across c and 6.0 along c). The plasmon is given for light polarised along c, where the crystal conducts best. With the transitions between bands, the lowest plasmon lies at 10.75 eV, where that polarisation's ε₁ rises through zero and ε₂, with the free electrons' part, is 0.70.", "For light polarised along c, the ε₂ of the transitions between bands is already over 1 at 0.3 eV, the lowest energy that is looked at, so no onset is given. A clear window, in which it stays under 1 just above the plasmon, is looked for only where the plasmon lies under 5 eV.", "Between 0.5 and 5 eV, a small sphere of it in water absorbs with its most prominent peak at 4.35 eV, where its cross-section for each volume is 174 μm² per μm³ and ε is −3.2 + 1.7i for the polarisation that absorbs most. The sphere's plasmon needs ε₁ near −3.5 and a small ε₂."]}, "run_times": {"this_property": ["r²SCAN single point with independent-particle optics (18 atoms, 250 k-points, 263 bands, k·p interpolation between the k-points): 3.8 min on 4 vCPUs (Intel Xeon)."]}}